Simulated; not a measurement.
{"formula": "Ba2VI6", "space_group": "P2_1/c", "property": "relaxed structure and formation energy", "method": {"name": "r²SCAN+U+rVV10 (U = 1 eV on V)", "program": "our DFT code", "known_error": "On oxides and halides with a U in our tests, it missed measured formation enthalpies by 0.03 eV per atom and volumes by 2% on average. Its competing phases and elements may have used any of our builds. Put on one zero, their energies agreed within 0.13 meV per atom in nine of ten, but about one magnetic run in fifty ended in another state."}, "notes": ["A learned potential took the relaxation's first steps, and DFT finished it. No distortion of lower symmetry was looked for, except any that an order of spins or orbitals brings, so the crystal may be unstable against one.", "The values with spin–orbit coupling rest on a further run, with no atom moved and the spins started along c. All the others leave it out. In our tests on six compounds, our DFT code and VASP differed by 0.01 eV per atom on average in the coupling's effect on the formation energy.", "The hull is built from a list of measured and predicted phases of these elements, in the same method. Most of those were relaxed by a learned potential and then loosely by DFT, which in a few left the potential's cell as it was.", "The energies of the metals with a U, and of O₂, F₂ and Cl₂, each have a shift that is fitted to measured formation enthalpies.", "A label such as I1 counts that element's sites, in the structure's order.", "The formation energy is relative to bcc Ba, V's fitted energy and solid I₂.", "Our list of phases has no other structure of this formula, so none was compared.", "In our tests on five chlorides and bromides, the gap in r²SCAN with a U was up to 1.5 eV too narrow.", "r²SCAN+U+rVV10 can choose the wrong magnetic order, or give one to a crystal that really has none."], "caution": "Some of these results are doubtful; see the notes after them.", "structure": {"cell": {"a": 7.48, "b": 8.692, "c": 13.142, "beta": 124.02}, "sites": [["Ba", "4e", 0.2893, 0.1069, 0.7448], ["V", "2a", 0, 0, 0], ["I", "4e", 0.1547, 0.0166, 0.2534], ["I", "4e", 0.2116, 0.7025, 0.0477], ["I", "4e", 0.3703, 0.1708, 0.0479]], "relaxed_in": "r²SCAN+U+rVV10 (U = 1 eV on V)", "before_relaxation": {"source": "a calculated one from the Alexandria database", "space_group": "P2_1/c", "cell": {"a": 7.712, "b": 8.781, "c": 13.374, "beta": 124.65}, "sites": [["Ba", "4e", 0.2823, 0.107, 0.7447], ["V", "2a", 0, 0, 0], ["I", "4e", 0.1486, 0.0174, 0.249], ["I", "4e", 0.2113, 0.7088, 0.0491], ["I", "4e", 0.3606, 0.1662, 0.0492]]}}, "values": {"formation_energy_eV_per_atom": -1.648, "energy_above_hull_meV_per_atom": 7, "band_gap_eV": 2.86, "gap_is_direct": false, "least_direct_gap_eV": 2.87, "density_g_per_cm3": 5.1, "volume_Å3_per_atom": 39.34, "magnetic_order": "ferromagnetic", "kind_of_order_is_decided_in_this_method": false, "net_moment_μB_per_formula_unit": 3.0, "formation_energy_with_spin_orbit_eV_per_atom": -1.63, "band_gap_with_spin_orbit_eV": 2.83, "dimensions_of_bonding": 3, "is_polar": false, "nearest_neighbours_Å": {"V–I": 2.85, "Ba–I": 3.44}, "neighbours": {"Ba": "9 I (8 at 3.44 to 3.72 and 1 at 4.28 Å)", "V": "6 I (2 at 2.85, 2 at 2.88 and 2 at 2.91 Å) [VI₆ octahedron, angles 86 to 94°]", "I1": "1 V at 2.85 Å and 3 Ba (1 at 3.44, 1 at 3.50 and 1 at 4.28 Å)", "I2": "1 V at 2.91 Å and 3 Ba (1 at 3.55, 1 at 3.57 and 1 at 3.66 Å)", "I3": "1 V at 2.88 Å and 3 Ba (1 at 3.46, 1 at 3.54 and 1 at 3.72 Å)"}, "lowest_mixture_of_other_formulas": [{"formula": "BaI2", "space_group": "Pnma", "share_of_atoms": 0.667, "formation_energy_eV_per_atom": -2.096, "structure_is_from": "the Materials Project"}, {"formula": "VI2", "space_group": "P-3m1", "share_of_atoms": 0.333, "formation_energy_eV_per_atom": -0.774, "structure_is_from": "the Materials Project"}], "energy_above_that_mixture_meV_per_atom": 7}, "notes_on_the_results": {"notes": ["Another state ties with parallel spins, which are shown by convention.", "Through its 9 I, Ba shares faces with 2 Ba and 2 V, edges with 2 Ba and 1 V, and corners with 8 Ba and 1 V. Through its 6 I, V shares faces with 4 Ba, edges with 2 Ba, and corners with 2 Ba.", "The relaxed crystal is itself among the listed phases, one from Alexandria.", "The magnetic order is undecided, since the lowest states are too close to rank with confidence. The spins lie 7.5 Å or more apart and hardly couple, so they would be paramagnetic at all but the lowest temperatures.", "The gap depends on the order: in r²SCAN+U+rVV10 and on the same k-points, another state, with opposed spins and no net moment, has a gap that is 0.12 eV wider.", "Occupations of the d shells' natural orbitals, out of 1 for each spin, with U = 1 eV on V: V, majority 0.99 × 3, 0.20, 0.18 and minority 0.14, 0.13, 0.03 × 3.", "The band gap is indirect, from Γ to the zone-boundary point k = (0.5, 0.5, −0.5). Both edges of the gap belong to the majority spin. The least direct gap within one spin lies at the zone-boundary point k = (0.5, 0.5, −0.5). Here k is in the reciprocal axes of the conventional cell."]}, "run_times": {"relaxation_and_ground_state": ["The learned potential PET-OMat, first guess at the structure, which DFT may not use (18 atoms): 8 s on 4 vCPUs (Intel Xeon).", "Our DFT code, r²SCAN+U+rVV10 single point, 2 runs (18 atoms, 18 k-points): 26 s (spin-polarised) and 39 s (light settings) on 4 vCPUs.", "Our DFT code, r²SCAN+U+rVV10 single point, 8 runs (spin-polarised, light settings): from 13 s (18 atoms, 18 k-points) to 24 s (36 atoms, 8 k-points) on 16 vCPUs (Intel Xeon), summing to 2.5 min.", "Our DFT code, r²SCAN+U+rVV10 relaxation, 2 runs (18 atoms, spin-polarised): 4 s (60 k-points, 2 steps) and 5 s (18 k-points, 6 steps) on one H100 GPU.", "Our DFT code, r²SCAN+U+rVV10 relaxation (18 atoms, 60 k-points, spin-polarised, 2 steps): 82 s on 16 vCPUs (Intel Xeon).", "Our DFT code, r²SCAN+U+rVV10 single point with band energies (18 atoms, 60 k-points, bands at 48 k-points, spin-polarised): 4 s on one H100 GPU.", "Our DFT code, r²SCAN+U+rVV10 single point with band energies, 2 runs (18 atoms, spin-polarised): 62 s (12 k-points, bands at 16 k-points) and 3.0 min (60 k-points, bands at 20 k-points) on 4 vCPUs (Intel Xeon 6975P-C).", "Our DFT code, r²SCAN+U+rVV10+SOC single point with band energies (18 atoms, 12 k-points, bands at 16 k-points): 37 s on 16 vCPUs (AMD EPYC).", "Together these used 92 vCPU-minutes and 14 s of an H100."]}}